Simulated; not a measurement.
{"formula": "CaS2", "space_group": "I4/mcm", "property": "band gap", "method": {"name": "HSE06, without phonons or spin–orbit coupling, but for the values that name the coupling", "program": "dft", "known_error": "In our tests on 150 semiconductors to which it gave 1 to 4 eV, HSE06 missed the measured gap by 0.3 eV on average, and was up to about 1 eV too narrow in ionic ones."}, "notes": ["HSE06's band edges were sought on its k-mesh, at points where the ground state's bands lie at or near their edges, and where its own levels pointed to a narrower gap. So a place that symmetry doesn't fix is usually taken from those bands, and is only rough.", "Coordinates of k are in the reciprocal axes of the conventional cell."], "caution": "The crystal's structure or ground state is in some doubt; see the notes after the results.", "structure": {"cell": {"a": 5.913, "c": 7.194}, "sites": [["Ca", "4a", 0, 0, 0.25], ["S", "8h", 0.1258, 0.6258, 0]], "relaxed_in": "r²SCAN", "starting_structure": "a calculated one from the Alexandria database"}, "values": {"band_gap_eV": 2.13, "gap_type": "indirect", "valence_top_at": "zone-boundary point k = (0, 0, 1)", "conduction_bottom_at": "near k = (0.27, 0.27, 0)", "least_direct_gap_eV": 3.07, "least_direct_gap_at": "Γ", "band_gap_with_spin_orbit_eV": 2.13}, "ground_state": {"method": "r²SCAN", "program": "dft", "energy_above_hull_meV_per_atom": 66, "band_gap_eV": 1.46, "magnetic_order": "none"}, "notes_on_the_results": {"notes": ["Spin–orbit coupling doesn't change the gap in r²SCAN on this structure, and so is taken not to change HSE06's.", "The remaining notes are on the crystal's structure and ground state.", "Learned potentials relaxed some other structures of this formula and put them higher, and DFT didn't calculate them, so one may still be lower."]}, "run_times": {"this_property": ["HSE06 single point with band energies (6 atoms, 5×5×5 k-mesh, bands at 7 k-points): 13 s on 16 vCPUs (AMD EPYC).", "r²SCAN+SOC single point with band energies (6 atoms, 4×4×4 k-mesh, with a search for the band edges over many further k-points): 7 s on 16 vCPUs (AMD EPYC).", "Together these used 5.3 vCPU-minutes.", "Of these, the runs added for a study of the band edges with spin–orbit coupling (methods run: r²SCAN+SOC) used 1.9 vCPU-minutes.", "A calculation may also rest on runs that weren't added for it."]}}